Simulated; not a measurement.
{"formula": "KCdF3", "space_group": "Pm-3m", "property": "orbital make-up of the electronic states", "method": {"name": "r²SCAN, with Löwdin's projections of the states", "program": "our DFT code", "known_error": "In our tests on 61 crystals, our DFT code and VASP agreed within 0.05 eV on a centre and 1 point on a share nine times in ten, but another choice of orbitals often changes a share by 10 to 60% of itself, and typically moves a centre by 0.1 eV, or by 0.3 for an early metal's d and 0.7 for a metal's p."}, "notes": ["Our DFT code projects the states on free atoms' orbitals, made orthogonal by Löwdin's method, and our own script averages over energy, so counts and shares are approximate.", "A shell's centre is the mean energy of the middle 80% of its filled states, over all its element's atoms, and its marks are the means around their 10% and 90% points. Its count includes its share of the bonds, so a formally empty shell has one too.", "What a shell has below the lowest energy that is counted, as in the 2s bands of N, O and F, is left out, so its count can be short.", "In our tests against measurement (in arXiv:1505.05245 and arXiv:2007.11150), r²SCAN put the d states of Zn and Cd 1.6 to 3.2 eV too high.", "Energies are from the valence-band top, and states are counted down to −12 eV, or −17 for K 3p and Cd 4d. A shell may have gaps between its marks, so its centre is a mean and needn't be a level. Weight in a distant band can pull a mark far out, and the centre too.", "The shares of the highest filled and the lowest empty state are means over any states that are degenerate with them. Those within 0.3 eV can differ, since a flatter band nearby can outweigh that state.", "The remaining notes are on the crystal's structure and ground state.", "A real form can lie above another if it is made at high pressure or temperature. DFT can also misrank two forms, as r²SCAN puts rutile above anatase, and hcp Co above bcc.", "The gap of a halide in r²SCAN is typically 25 to 35% too narrow, by our tests."], "caution": "Some of these results are doubtful; see the notes after them.", "values": {"filled_shells": {"K 3p": {"electrons_per_atom": 6.0, "centre_eV": -11.41, "lower_mark_eV": -11.5, "upper_mark_eV": -11.4}, "Cd 4d": {"electrons_per_atom": 9.9, "centre_eV": -5.2, "lower_mark_eV": -6.2, "upper_mark_eV": -2.3}, "F 2p": {"electrons_per_atom": 5.8, "centre_eV": -2.2, "lower_mark_eV": -4.6, "upper_mark_eV": -1.3}}, "shares_within_0.3_eV_of_the_valence_band_top_percent": {"F 2p": 72, "Cd 4d": 28, "the rest": 1}, "shares_within_0.3_eV_of_the_conduction_band_bottom_percent": {"F 2p": 2, "the rest": 98}, "shares_of_the_highest_filled_state_percent": {"F 2p": 72, "Cd 4d": 28}, "shares_of_the_lowest_empty_state_percent": {"the rest": 100}}, "structure": {"cell": {"a": 4.386}, "sites": [["K", "1a", 0, 0, 0], ["Cd", "1b", 0.5, 0.5, 0.5], ["F", "3c", 0, 0.5, 0.5]], "relaxed_in": "r²SCAN", "starting_structure": "a calculated one from the Materials Project"}, "ground_state": {"method": "r²SCAN", "program": "our DFT code", "energy_above_hull_meV_per_atom": 27, "magnetic_order": "none"}, "notes_on_the_results": {"notes": ["The highest energy at which K 3p holds most of the states is −11.36 eV, and the next band begins 4.80 eV above that.", "The rest of the states lies in shells that aren't named, such as most elements' outer s, or in no orbital, as between the atoms. At the conduction-band bottom it is so large that the named shells are a poor description. Most metals' empty p shells aren't projected on, so their neighbours' counts and shares take in part of that weight.", "The remaining notes are on the crystal's structure and ground state.", "The crystal lies 27 meV per atom above another structure of this formula, a measured one (COD 1530090) in space group Pnma."]}, "run_times": {"this_property": ["Our DFT code, r²SCAN single point with density of states (5 atoms, 6×6×6 k-mesh, 13×13×13 k-mesh for the density of states): 6 s on 4 vCPUs (AMD EPYC)."]}}